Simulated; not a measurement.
{"formula": "La2ZnTi3O10", "space_group": "I-4m2", "property": "infrared spectrum", "method": {"name": "r²SCAN, from the harmonic vibrations at Γ and the Born charges", "program": "dft", "known_error": "In our tests of r²SCAN on 200 measured infrared and Raman lines of 41 crystals, half of the frequencies were within 1.6% and nine in ten within 7%, soft ones worst, but no intensity was compared with a measurement."}, "notes": ["By symmetry, the optical modes are 7A1, seen in Raman spectra alone; and 8B2 + 15E, seen in both Raman and infrared spectra.", "Only a few kinds of bond are examined in naming a mode's motion, so it may also stretch others.", "The lines are at their harmonic, transverse frequencies. Stability away from Γ wasn't calculated. Intensities are areas, averaged over directions and for a mole of the formula as it's written. A relative one has the largest as 100, and is null where symmetry forbids the line. Brackets give the direction of the field that is absorbed. Only the main shares of the kinetic energy are given.", "The remaining notes are on the crystal's structure and ground state.", "The gap in r²SCAN is typically 20 to 30% too narrow, by our tests."], "values": {"infrared_active_lines": 23, "strongest_line_cm-1": 224, "its_intensity_km_per_mol": 6061, "total_intensity_km_per_mol": 25572, "highest_polar_longitudinal_frequency_cm-1": 842, "lines": [{"frequency_cm-1": 63, "symmetry": "E (⊥ c)", "relative_intensity": 0, "raman_active": true, "kinetic_energy": "La 70%"}, {"frequency_cm-1": 77, "symmetry": "E (⊥ c)", "relative_intensity": 49, "raman_active": true, "kinetic_energy": "O 53%, La 36%"}, {"frequency_cm-1": 95, "symmetry": "E (⊥ c)", "relative_intensity": 10, "raman_active": true, "kinetic_energy": "Zn 48%, O 33%"}, {"frequency_cm-1": 111, "symmetry": "B2 (∥ c)", "relative_intensity": 13, "raman_active": true, "kinetic_energy": "Zn 62%, O 25%"}, {"frequency_cm-1": 114, "symmetry": "A1", "relative_intensity": null, "raman_active": true, "kinetic_energy": "La 63%, O 20%, Ti 17%"}, {"frequency_cm-1": 144, "symmetry": "E (⊥ c)", "relative_intensity": 1, "raman_active": true, "kinetic_energy": "Ti 59%, O 22%, La 17%"}, {"frequency_cm-1": 170, "symmetry": "E (⊥ c)", "relative_intensity": 4, "raman_active": true, "kinetic_energy": "Ti 64%, O 19%"}, {"frequency_cm-1": 182, "symmetry": "B2 (∥ c)", "relative_intensity": 5, "raman_active": true, "kinetic_energy": "La 51%, O 24%, Ti 19%"}, {"frequency_cm-1": 188, "symmetry": "E (⊥ c)", "relative_intensity": 17, "raman_active": true, "kinetic_energy": "Ti 61%, O 27%"}, {"frequency_cm-1": 209, "symmetry": "A1", "relative_intensity": null, "raman_active": true, "kinetic_energy": "O 99%"}, {"frequency_cm-1": 222, "symmetry": "A1", "relative_intensity": null, "raman_active": true, "kinetic_energy": "Ti 46%, La 32%, O 22%"}, {"frequency_cm-1": 223, "symmetry": "B2 (∥ c)", "relative_intensity": 4, "raman_active": true, "kinetic_energy": "Ti 46%, O 38%"}, {"frequency_cm-1": 224, "symmetry": "E (⊥ c)", "relative_intensity": 100, "raman_active": true, "kinetic_energy": "O 74%, Ti 26%"}, {"frequency_cm-1": 245, "symmetry": "E (⊥ c)", "relative_intensity": 20, "raman_active": true, "kinetic_energy": "O 84%"}, {"frequency_cm-1": 260, "symmetry": "E (⊥ c)", "relative_intensity": 2, "raman_active": true, "kinetic_energy": "O 77%, Ti 20%"}, {"frequency_cm-1": 278, "symmetry": "E (⊥ c)", "relative_intensity": 28, "raman_active": true, "kinetic_energy": "O 89%"}, {"frequency_cm-1": 301, "symmetry": "B2 (∥ c)", "relative_intensity": 0, "raman_active": true, "kinetic_energy": "O 94%"}, {"frequency_cm-1": 304, "symmetry": "A1", "relative_intensity": null, "raman_active": true, "kinetic_energy": "O 99%"}, {"frequency_cm-1": 308, "symmetry": "E (⊥ c)", "relative_intensity": 0, "raman_active": true, "kinetic_energy": "O 99%"}, {"frequency_cm-1": 397, "symmetry": "B2 (∥ c)", "relative_intensity": 53, "raman_active": true, "kinetic_energy": "Ti 49%, O 45%"}, {"frequency_cm-1": 408, "symmetry": "E (⊥ c)", "relative_intensity": 9, "raman_active": true, "kinetic_energy": "O 93%"}, {"frequency_cm-1": 472, "symmetry": "B2 (∥ c)", "relative_intensity": 4, "raman_active": true, "kinetic_energy": "O 85%"}, {"frequency_cm-1": 508, "symmetry": "A1", "relative_intensity": null, "raman_active": true, "kinetic_energy": "O 88%"}, {"frequency_cm-1": 546, "symmetry": "E (⊥ c)", "relative_intensity": 14, "raman_active": true, "kinetic_energy": "O 99%", "motion": "stretches Ti–O"}, {"frequency_cm-1": 559, "symmetry": "E (⊥ c)", "relative_intensity": 11, "raman_active": true, "kinetic_energy": "O 99%", "motion": "stretches Ti–O"}, {"frequency_cm-1": 570, "symmetry": "B2 (∥ c)", "relative_intensity": 25, "raman_active": true, "kinetic_energy": "O 88%", "motion": "stretches Ti–O"}, {"frequency_cm-1": 617, "symmetry": "E (⊥ c)", "relative_intensity": 42, "raman_active": true, "kinetic_energy": "O 98%", "motion": "stretches Ti–O"}, {"frequency_cm-1": 658, "symmetry": "A1", "relative_intensity": null, "raman_active": true, "kinetic_energy": "O 98%", "motion": "stretches Ti–O"}, {"frequency_cm-1": 791, "symmetry": "B2 (∥ c)", "relative_intensity": 10, "raman_active": true, "kinetic_energy": "O 75%, Ti 24%", "motion": "stretches Ti–O"}, {"frequency_cm-1": 837, "symmetry": "A1", "relative_intensity": null, "raman_active": true, "kinetic_energy": "O 73%, Ti 27%", "motion": "stretches Ti–O"}]}, "structure": {"cell": {"a": 3.822, "c": 26.933}, "sites": [["La", "4e", 0, 0, 0.4196], ["Zn", "2c", 0, 0.5, 0.25], ["Ti", "2a", 0, 0, 0], ["Ti", "4e", 0, 0, 0.1574], ["O", "4e", 0, 0, 0.0719], ["O", "4e", 0, 0, 0.2236], ["O", "4f", 0, 0.5, 0.0008], ["O", "4f", 0, 0.5, 0.1435], ["O", "4f", 0, 0.5, 0.6401]], "relaxed_in": "r²SCAN", "starting_structure": "a calculated one from the Materials Project"}, "ground_state": {"method": "r²SCAN", "program": "dft", "energy_above_hull_meV_per_atom": 45, "magnetic_order": "none"}, "notes_on_the_results": {"notes": ["The Born charges, as means over directions and each element's atoms, are 4.18 for La, 2.49 for Zn, 5.91 for Ti and −2.86 for O. A line's dipole needn't follow from the mean Born charges, since their principal values run from −5.50 to −0.96 for O."]}, "run_times": {"this_property": ["r²SCAN DFPT Γ-point phonons, permittivity and Born charges with their ground state (16 atoms, 81 k-points, further k-points of its own for the field's response): 29 s on 16 vCPUs (AMD EPYC).", "r²SCAN DFPT Γ-point phonons with their ground state (16 atoms, 288 k-points): 2.4 min on 16 vCPUs (Intel Xeon).", "Together these used 46 vCPU-minutes."]}}